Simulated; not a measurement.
{"formula": "CaMn4S8", "space_group": "R-3m", "property": "band gap", "method": {"name": "HSE06, without phonons or spin–orbit coupling", "program": "dft", "known_error": "In our tests HSE06 left no gap in two magnets that are measured to have one of about 1 eV or more."}, "notes": ["The calculation keeps the crystal's symmetry, so it could miss a gap that needs orbitals or charges to order, or atoms to pair.", "The remaining notes are on the crystal's structure and ground state.", "Without a U, r²SCAN can turn an insulating sulfide or selenide with moments into a metal, as r²SCAN did GaV₄S₈ in our tests, though most such metals had no gap in HSE06 either.", "r²SCAN can give a metal moments that are too large, or that the real one lacks, and can choose the wrong order."], "caution": "The crystal's structure or ground state is in some doubt; see the notes after the results.", "structure": {"cell": {"a": 6.926, "c": 20.029}, "sites": [["Ca", "3a", 0, 0, 0], ["Mn", "3b", 0, 0, 0.5], ["Mn", "9d", 0.5, 0, 0.5], ["S", "6c", 0, 0, 0.231], ["S", "18h", 0.1611, 0.8389, 0.1009]], "relaxed_in": "r²SCAN", "starting_structure": "a calculated one from the Materials Project"}, "values": {"band_gap_eV": 0.0}, "ground_state": {"method": "r²SCAN", "program": "dft", "energy_above_hull_meV_per_atom": 43, "band_gap_eV": 0.0, "magnetic_order": "ferrimagnetic", "kind_of_order_is_decided_in_this_method": false}, "notes_on_the_results": {"notes": ["It isn't counted as a half-metal in HSE06: the minority spin has a gap of 1.08 eV, but the Fermi level lies at or beyond its lower edge.", "The remaining notes are on the crystal's structure and ground state.", "Learned potentials relaxed some other structures of this formula and put them higher, and DFT didn't calculate them, so one may still be lower.", "The magnetic order is undecided, since the lowest states are too close to rank with confidence.", "The Mn ions lie on a symmetry axis and, by a rough count from the net moment, may have their d level partly filled, and no run started from a Jahn–Teller distortion that alternates from ion to ion. So r²SCAN could have missed a gap that needs such a distortion, or an order of the orbitals or charges."]}, "run_times": {"this_property": ["HSE06 single point (13 atoms, 4×4×4 k-mesh, spin-polarised): 36 s on 16 vCPUs (AMD EPYC).", "HSE06 single point (13 atoms, 4×4×4 k-mesh, spin-polarised): 33 s on 32 vCPUs (AMD EPYC).", "PBEsol+U single point, 6 runs (13 atoms, 16 k-points, spin-polarised): 6 to 11 s each on 4 vCPUs (AMD EPYC), summing to 49 s.", "PBEsol+U search for the lowest filling of the orbitals (13 atoms, 16 k-points, spin-polarised, light settings): 10 s on 4 vCPUs (AMD EPYC).", "Together these used 31 vCPU-minutes."]}}